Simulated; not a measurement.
{"formula": "MgHg4Te5", "space_group": "P3m1", "property": "relaxed structure and formation energy", "method": {"name": "r²SCAN+rVV10", "program": "our DFT code", "known_error": "On compounds with a large volume per atom in our tests, it missed measured formation enthalpies by 0.06 eV per atom and volumes by 1.7% on average. Its competing phases and elements may have used any of our builds. Put on one zero, their energies agreed within 0.13 meV per atom in nine of ten, but about one magnetic run in fifty ended in another state."}, "notes": ["A learned potential took the relaxation's first steps, and DFT finished it. No distortion of lower symmetry was looked for, except any that an order of spins or orbitals brings, so the crystal may be unstable against one.", "The values with spin–orbit coupling rest on a further run, with no atom moved. All the others leave it out. In our tests on six compounds, our DFT code and VASP differed by 0.01 eV per atom on average in the coupling's effect on the formation energy.", "The hull is built from a list of measured and predicted phases of these elements, in the same method. Most of those were relaxed by a learned potential and then loosely by DFT, which in a few left the potential's cell as it was.", "A label such as Mg1 counts that element's sites, in the structure's order.", "The formation energy is relative to hcp Mg, solid Hg and trigonal Te."], "caution": "Some of these results are doubtful; see the notes after them.", "structure": {"cell": {"a": 4.6, "c": 37.673}, "sites": [["Mg", "1a", 0, 0, 0], ["Mg", "1a", 0, 0, 0.1981], ["Hg", "1a", 0, 0, 0.397], ["Hg", "1a", 0, 0, 0.5982], ["Hg", "1a", 0, 0, 0.7995], ["Hg", "1b", "1/3", "2/3", 0.0978], ["Hg", "1b", "1/3", "2/3", 0.2962], ["Hg", "1b", "1/3", "2/3", 0.4976], ["Hg", "1b", "1/3", "2/3", 0.6989], ["Hg", "1b", "1/3", "2/3", 0.8998], ["Te", "1a", 0, 0, 0.1237], ["Te", "1a", 0, 0, 0.3218], ["Te", "1a", 0, 0, 0.5231], ["Te", "1a", 0, 0, 0.7243], ["Te", "1a", 0, 0, 0.9255], ["Te", "1b", "1/3", "2/3", 0.0225], ["Te", "1b", "1/3", "2/3", 0.2208], ["Te", "1b", "1/3", "2/3", 0.4224], ["Te", "1b", "1/3", "2/3", 0.6237], ["Te", "1b", "1/3", "2/3", 0.8247]], "relaxed_in": "r²SCAN+rVV10", "before_relaxation": {"source": "a calculated one from the Alexandria database", "space_group": "P3m1", "cell": {"a": 4.678, "c": 38.27}, "sites": [["Mg", "1a", 0, 0, 0], ["Mg", "1a", 0, 0, 0.1972], ["Hg", "1a", 0, 0, 0.396], ["Hg", "1a", 0, 0, 0.5978], ["Hg", "1a", 0, 0, 0.7997], ["Hg", "1b", "1/3", "2/3", 0.0975], ["Hg", "1b", "1/3", "2/3", 0.2949], ["Hg", "1b", "1/3", "2/3", 0.4969], ["Hg", "1b", "1/3", "2/3", 0.6987], ["Hg", "1b", "1/3", "2/3", 0.9004], ["Te", "1a", 0, 0, 0.1232], ["Te", "1a", 0, 0, 0.3206], ["Te", "1a", 0, 0, 0.5224], ["Te", "1a", 0, 0, 0.7242], ["Te", "1a", 0, 0, 0.9259], ["Te", "1b", "1/3", "2/3", 0.022], ["Te", "1b", "1/3", "2/3", 0.2194], ["Te", "1b", "1/3", "2/3", 0.4215], ["Te", "1b", "1/3", "2/3", 0.6233], ["Te", "1b", "1/3", "2/3", 0.825]]}}, "values": {"formation_energy_eV_per_atom": -0.324, "energy_above_hull_meV_per_atom": 11, "cohesive_energy_eV_per_atom": 2.05, "band_gap_eV": 0.0, "states_at_fermi_level_per_eV_per_atom": 0.004, "unenhanced_sommerfeld_coefficient_mJ_per_K2_per_mol_of_atoms": 0.009, "density_g_per_cm3": 7.05, "volume_Å3_per_atom": 34.52, "magnetic_order": "none", "formation_energy_with_spin_orbit_eV_per_atom": -0.336, "band_gap_with_spin_orbit_eV": 0.0, "states_at_fermi_level_with_spin_orbit_per_eV_per_atom": 0.0, "dimensions_of_bonding": 3, "is_polar": true, "nearest_neighbours_Å": {"Mg–Te": 2.79, "Hg–Te": 2.82}, "neighbours": {"Mg1 and Mg2": "4 Te at 2.79 to 2.80 Å [MgTe₄ tetrahedron]", "Hg1, Hg2, Hg3, Hg4, Hg5, Hg6, Hg7 and Hg8": "4 Te at 2.82 to 2.84 Å [HgTe₄ tetrahedron]", "Te1 and Te5": "1 Mg at 2.80 Å and 3 Hg at 2.83 Å", "Te2, Te3, Te4, Te8, Te9 and Te10": "4 Hg at 2.82 to 2.83 Å", "Te6 and Te7": "3 Mg at 2.79 Å and 1 Hg at 2.83 to 2.84 Å"}, "lowest_mixture_of_other_formulas": [{"formula": "HgTe", "space_group": "F-43m", "share_of_atoms": 0.8, "formation_energy_eV_per_atom": -0.161, "structure_is_from": "the Materials Project"}, {"formula": "MgTe", "space_group": "P6_3mc", "share_of_atoms": 0.2, "formation_energy_eV_per_atom": -1.029, "structure_is_from": "the Materials Project"}], "energy_above_that_mixture_meV_per_atom": 11}, "notes_on_the_results": {"notes": ["The states at the Fermi level are averaged over about 0.1 eV. The mesh of k-points doesn't resolve so few, so they and the Sommerfeld coefficient are only rough.", "Through its 4 Te, each Mg shares corners with 6 Mg (Mg–Te–Mg 111°) and 6 Hg. Through its 4 Te, each Hg shares corners with 0 to 6 Mg and 6 to 12 Hg (Hg–Te–Hg 109 to 110°).", "Another structure of this formula, one from the Materials Project in space group I-4m2, lies 4 meV per atom below the crystal, which counts as a tie, and has nearly the same volume.", "No lower state came from starting with parallel spins.", "Any gap is under 0.05 eV, as the valence and conduction bands touch or nearly do. They are at most 0.01 eV apart.", "With spin–orbit coupling it has no gap, as the valence and conduction bands touch. Without it there is none, as they touch.", "Its bands, in r²SCAN+rVV10, touch or overlap only slightly, and that functional can close a real gap."]}, "run_times": {"relaxation_and_ground_state": ["The learned potential PET-MAD, first guess at the structure, which DFT may not use (20 atoms): 13 s on 4 vCPUs (AMD EPYC).", "Our DFT code, r²SCAN+rVV10 single point, 5 runs (20 atoms): from 13 s (64 k-points, light settings) to 29 s (144 k-points) on 16 vCPUs (AMD EPYC), summing to 1.7 min.", "Our DFT code, r²SCAN+rVV10 relaxation (20 atoms, 64 k-points, 6 steps): 37 s on 16 vCPUs (AMD EPYC).", "Our DFT code, r²SCAN+rVV10 single point with band energies, 2 runs (20 atoms, 144 k-points): 28 s (bands at 4 k-points) and 51 s (bands at 52 k-points) on 16 vCPUs (AMD EPYC).", "Our DFT code, r²SCAN+rVV10 single point with density of states (20 atoms, 49 k-points, 392-point k-mesh for the density of states): 54 s on 16 vCPUs (AMD EPYC).", "Our DFT code, r²SCAN+rVV10+SOC single point with density of states (20 atoms, 49 k-points, 392-point k-mesh for the density of states): 13 min on 16 vCPUs (AMD EPYC).", "Our DFT code, r²SCAN+rVV10+SOC single point with band energies (20 atoms, 49 k-points, bands at 7 k-points): 47 s on 16 vCPUs (AMD EPYC).", "Together these used 4.8 vCPU-hours."]}}